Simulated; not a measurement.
{"formula": "CoAs2O6", "space_group": "P-31m", "property": "dielectric response", "method": {"name": "PBEsol+U (U = 3.32 eV on Co) perturbation theory, at 0 K, in its magnetic order", "program": "dft", "known_error": "In our tests of PBEsol on magnetic insulators, nearly all with a U, the electronic permittivity was typically 17% above the measured one (17 crystals, whose mean errors ran from 5 to 40%), and the static one typically 15% off, mostly too high, and at worst by about 43% (19, many measured at room temperature)."}, "notes": ["The indices and the reflectance, at normal incidence, hold well below the gap and above the vibrations, and the polarisability is by Clausius and Mossotti's relation. A single permittivity is a mean over directions, and the single index and the reflectance follow from the mean electronic permittivity. The principal indices are listed lowest first, and the birefringence is their spread.", "Tensors have x along a and y in the plane of a and b, and a Born tensor is that of the atom at its site's listed position, with a row for each direction of the field.", "The listed frequencies are harmonic, at Γ and transverse, with each degenerate set given once. Stability away from Γ wasn't calculated.", "The remaining notes are on the crystal's structure and ground state.", "In our tests on oxides, the gap in r²SCAN with a U missed measured ones by 0.5 eV on average, and was about as often too wide as too narrow.", "r²SCAN+U can choose the wrong magnetic order, or give one to a crystal that really has none."], "structure": {"cell": {"a": 4.789, "c": 4.503}, "sites": [["Co", "1a", 0, 0, 0], ["As", "2d", "1/3", "2/3", 0.5], ["O", "6k", 0.3638, 0, 0.276]], "relaxed_in": "r²SCAN+U (U = 2.3 eV on Co)", "starting_structure": "a calculated one from the Materials Project"}, "values": {"static_permittivity": 11.5, "electronic_permittivity": 4.51, "ionic_permittivity": 7.01, "refractive_index": 2.12, "principal_refractive_indices": [2.025, 2.17, 2.17], "birefringence": 0.144, "reflectance_below_the_gap": 0.129, "electronic_polarisability_Å3_per_formula_unit": 11.5, "static_permittivity_tensor": [[12.0, 0, 0], [0, 12.0, 0], [0, 0, 10.6]], "electronic_permittivity_tensor": [[4.71, 0, 0], [0, 4.71, 0], [0, 0, 4.1]], "born_charges_e": [{"site": "Co", "mean": 2.52, "tensor": [[2.33, 0, 0], [0, 2.33, 0], [0, 0, 2.91]]}, {"site": "As", "mean": 4.39, "tensor": [[4.97, 0, 0], [0, 4.97, 0], [0, 0, 3.23]]}, {"site": "O", "mean": -1.88, "tensor": [[-1.78, 0, -0.48], [0, -2.31, 0], [-0.57, 0, -1.56]]}], "infrared_active_frequencies_cm-1": [171, 200, 336, 356, 536, 596, 616], "permittivity_that_each_adds": [1.56, 0.51, 0.02, 2.44, 1.9, 0.01, 0.58], "other_optical_frequencies_cm-1": [183, 308, 406, 427, 535, 600, 679, 702, 710], "highest_polar_longitudinal_frequency_cm-1": 743}, "ground_state": {"method": "r²SCAN+U", "program": "dft", "energy_above_hull_meV_per_atom": 0, "magnetic_order": "antiferromagnetic"}, "notes_on_the_results": {"notes": ["Perturbation theory here doesn't take r²SCAN+U with spin, so the crystal was relaxed again in PBEsol+U, with a U of 3.32 eV on Co. These results are for that crystal, and the structure that is given is the one from which it began. The new cell is 0.1% smaller, and its gap on the k-mesh is 2.46 eV.", "Of the 7.01 that the ions add to the mean permittivity, 2.44 comes from the vibration at 356 cm⁻¹ (kinetic energy 81% O and 19% As), 1.90 from that at 536 cm⁻¹ (83% O and 17% As) and 1.56 from that at 171 cm⁻¹ (76% Co and 19% O). The polar vibrations' mean frequency, weighted by what each adds and taken over inverse squares, is 274 cm⁻¹.", "The lowest optical vibration's kinetic energy is 76% Co and 19% O, and the highest one's 97% O.", "The structure's symmetry forbids piezoelectricity."]}, "run_times": {"this_property": ["PBEsol+U single point, 5 runs (18 atoms, spin-polarised): from 6 s (75 k-points) to 25 s (320 k-points) on 4 vCPUs, summing to 53 s.", "PBEsol+U search for the lowest filling of the orbitals, 2 runs (18 atoms, 18 k-points, spin-polarised, light settings): 4 to 18 s each on 4 vCPUs (Intel Xeon).", "PBEsol+U relaxation (18 atoms, 75 k-points, spin-polarised, 5 steps): 38 s on 4 vCPUs (Intel Xeon).", "PBEsol+U single point with band energies, 2 runs (18 atoms, 320 k-points, spin-polarised): 7 s (bands at 68 k-points) and 7 s (bands at 21 k-points) on 16 vCPUs (AMD EPYC).", "PBEsol+U DFPT Γ-point phonons, permittivity and Born charges with their ground state (18 atoms, 108 k-points, 144-point k-mesh for the field's response in a reduced basis, spin-polarised): 3.7 min on 16 vCPUs (AMD EPYC).", "Together these used 71 vCPU-minutes."]}}